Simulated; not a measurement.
{"material": "ZrO2 with Ge on 6.25% of the cation sites and uncompensated vacancies on 1.56% of the O sites, stress-free", "series": ["ZrO2 with 2 Ge on cation sites and n uncompensated anion vacancies, in a cell of 32 formula units, stress-free: the number n changes", "Fluorite oxides with 2 Ge on cation sites and 1 uncompensated anion vacancy, in a cell of 32 formula units, stress-free: the host changes", "ZrO2 with 2 X on cation sites and 1 uncompensated anion vacancy, in a cell of 32 formula units, stress-free: the element X changes", "ZrO2 with n Ge on cation sites and 1 uncompensated anion vacancy, in a cell of 32 formula units, stress-free: the number n changes"], "method": "Plane-wave PAW DFT in our DFT code, with static nuclei, in a neutral periodic cell of 32 formula units, Zr30Ge2O63. Structures were searched with the learned potential PET-MAD, which also proposed the steps, and relaxed on r²SCAN+rVV10's forces at the k-point (¼, ¼, ¼). Values in r²SCAN, PBEsol and LDA are each relaxed again in that functional, on its own lattice, and HSE06's are single points on the r²SCAN+rVV10 structures. Energies, gaps and charges are taken on four k-points that include Γ, after a search for lower electronic states, which also tries spin in the main method, and in the others if the gap is narrow. A gap is between the last filled and the first empty level there, a defect's included. The smooth cutoff is centred at 570 eV, or 510 eV in HSE06. The cell's edges are free and its angles held. The polar phase's long axis is a, its polar and spacer layers alternate along b, and its polar axis is c. Space groups are those of the pure oxides. The starting state was tested for a plateau by relaxing its atoms further, towards 0.001 eV/Å, and then its cell if they moved, and any fall of over 0.5 meV per formula unit was kept. The reversed states and any minimum on a route weren't tested so. The cations are in one fixed quasi-random arrangement. Coordinations are Hoppe's effective ones, with their weighted bond lengths. The dopants' and vacancies' sites aren't searched again in the reversed state, so it can differ in energy. Uniform reversal is a climbing elastic band on which the rows of anions along c are held in step, as is the ions' net shift along a and b. The atoms are otherwise free. A barrier is its top over the starting state. That top wasn't tested for a second unstable direction, so a lower way may lie beside it. The polarisation is half the charge that a reversal moves along c, by Berry phases. Those phases, and the images' and the reversed state's energies, are at (¼, ¼, ¼). The steepest slope is the field along c at which the band's own path would run downhill throughout. Nothing is relaxed in a field, so it only estimates the intrinsic coercive field. Real films switch by nuclei and moving walls, at lower fields. The free path holds no atoms, and its barrier depends on the cell's size. It was searched with PET-MAD, on which its way between the saddles rests. The other methods have only the saddle that is highest in the main one.", "known_errors": ["The checks against measurements give mean differences, for r²SCAN+rVV10 unless another method is named. Our marks were set beforehand. A value's is in brackets, and changes between compositions or stresses have to be within 50% of their size, with 80% going the right way.", "The polarisation by the tetragonal route, against spontaneous ones inferred from Y-doped HfO2 films: 12% off on 3 values (mark 20%). This met our marks.", "That polarisation, against √3 times the remanent one of (111) HfO2 films with Ce, Y or Zr: 2.1 times as large on 5 values (mark 20%); the changes are 46% off; 2 of 2 go the right way. This missed our marks. A remanent value counts only the part of a film that is polar and switches.", "The steepest slope of a uniform reversal's energy against its polarisation, on the route where it's least, against the coercive fields along c of (111) HfO2 films with Ce, Y or Zr: 7.7 times as large on 5 values (mark 50%). This missed our marks. Films switch by nuclei and moving walls.", "Barriers have no measured values. Other dopants weren't checked, nor the effects of vacancies or strain.", "VASP's r²SCAN+rVV10 differs by 4% on 22 barriers (of 74 meV per formula unit on average).", "In undoped crystals, on 24 barriers (of 106 meV per formula unit on average), the differences from the RPA are 5% for r²SCAN+rVV10, 7% for r²SCAN, 5% for PBEsol, 9% for LDA and 12% for HSE06.", "The free path is searched twice, the second time harder, and the lower sound one is kept. ", "Our DFT code warns that the Berry phases' mesh is coarse, but 2×2×4 k-points changed 15 polarisations by 0.3% at most.", "Another quasi-random arrangement of the dopants changed 48 uniform barriers by 11% on average, and 37 meV per formula unit at most."], "starting_state": {"r²SCAN+rVV10": {"a_b_c_A": [5.286, 5.048, 5.087], "volume_per_cation_site_A3": 33.94, "by_element": {"Ge": {"coordination": 4.1, "bond_A": 1.947, "bader_charge_e": 1.92}, "Zr": {"coordination": 6.5, "bond_A": 2.137, "bader_charge_e": 2.69}, "O": {"coordination": 3.2, "bond_A": 2.123, "bader_charge_e": -1.34}}, "mean_anion_shifts_from_fluorite_A": {"tetragonal_along_a": 0.366, "polar_along_c": 0.243, "antipolar_along_c": 0.265}}, "gap_eV": {"r²SCAN+rVV10": 2.94, "HSE06": 3.68}}, "uniform_reversal": {"by the tetragonal structure": {"motion": "The threefold oxygens go back through their fluorite sites, and the same layers end polar.", "barrier_meV_per_formula_unit": {"r²SCAN+rVV10": 22.5, "r²SCAN": 21.3, "PBEsol": 25.4, "HSE06": 21.9}, "polarisation_uC_per_cm2": {"r²SCAN+rVV10": 41.2, "r²SCAN": 38.7, "PBEsol": 43.6, "LDA": 45.7}, "steepest_slope_as_a_field_there_and_back_MV_per_cm": {"r²SCAN+rVV10": [8.2, 10.5], "r²SCAN": [7.5, 8.8], "PBEsol": [8.7, 7.9]}, "reversed_state's_energy_meV_per_formula_unit": {"r²SCAN+rVV10": 20.7, "r²SCAN": 19.1, "PBEsol": 21.4, "LDA": 22.1}, "no_field": "In LDA the band takes another way, or is too irregular for one.", "r²SCAN+rVV10": {"tetragonal_minimum": "yes", "note": "A structure on the way lies below both polar states, so they're only metastable against it.", "anions'_mean_travel_against_the_cations_A": 0.445, "effective_charge_of_an_anion_over_that_travel_e": -1.99, "images": {"charge_switched_uC_per_cm2": [0.0, 5.4, 10.7, 15.5, 25.6, 32.4, 41.6, 50.8, 59.1, 66.3, 73.5, 77.8, 82.5], "energy_meV_per_formula_unit": [0.0, 5.3, 12.6, 14.3, 8.1, -6.0, -13.9, -6.9, 6.4, 18.0, 22.6, 22.0, 20.7], "largest_force_left_eV_per_A": 0.05}}, "top": {"r²SCAN+rVV10": {"a_b_c_A": [5.268, 5.079, 5.081], "volume_per_cation_site_A3": 33.99, "by_element": {"Ge": {"coordination": 3.8, "bond_A": 1.888, "bader_charge_e": 1.92}, "Zr": {"coordination": 6.2, "bond_A": 2.13, "bader_charge_e": 2.69}, "O": {"coordination": 3.1, "bond_A": 2.111, "bader_charge_e": -1.34}}, "mean_anion_shifts_from_fluorite_A": {"tetragonal_along_a": 0.339, "polar_along_c": -0.149, "antipolar_along_c": -0.131}}, "gap_eV": {"r²SCAN+rVV10": 3.27, "HSE06": 4.03}}}, "with the layers changing roles": {"motion": "The spacer layers turn polar as the polar ones turn into spacers. Halfway is the Pbcn structure, or the tetragonal one where the antipolar shift vanishes.", "barrier_meV_per_formula_unit": {"r²SCAN+rVV10": 32.6, "r²SCAN": 31.0, "PBEsol": 32.2, "HSE06": 32.2}, "polarisation_uC_per_cm2": {"r²SCAN+rVV10": 43.8, "r²SCAN": 41.1, "PBEsol": 45.1, "LDA": 47.6}, "steepest_slope_as_a_field_there_and_back_MV_per_cm": {"r²SCAN+rVV10": [10.2, 4.8], "r²SCAN": [14.0, 4.6], "PBEsol": [6.9, 4.6]}, "reversed_state's_energy_meV_per_formula_unit": {"r²SCAN+rVV10": 18.8, "r²SCAN": 17.9, "PBEsol": 19.5, "LDA": 21.1}, "no_field": "In LDA the band takes another way, or is too irregular for one.", "antipolar_shift_near_halfway_A": {"r²SCAN+rVV10": 0.01, "r²SCAN": 0.01, "PBEsol": 0.01, "LDA": 0.01}, "r²SCAN+rVV10": {"anions'_mean_travel_against_the_cations_A": 0.484, "effective_charge_of_an_anion_over_that_travel_e": -1.95, "images": {"charge_switched_uC_per_cm2": [0.0, 7.7, 15.1, 25.3, 37.1, 43.0, 44.2, 46.0, 49.7, 56.2, 67.2, 78.1, 87.5], "energy_meV_per_formula_unit": [0.0, 6.6, 16.5, 19.6, 10.0, 7.6, 7.8, 7.9, 13.7, 25.8, 32.6, 25.8, 18.8], "largest_force_left_eV_per_A": 0.07}}, "top": {"r²SCAN+rVV10": {"a_b_c_A": [5.25, 5.091, 5.087], "volume_per_cation_site_A3": 33.99, "by_element": {"Ge": {"coordination": 4.0, "bond_A": 1.928, "bader_charge_e": 1.94}, "Zr": {"coordination": 6.2, "bond_A": 2.129, "bader_charge_e": 2.69}, "O": {"coordination": 3.1, "bond_A": 2.114, "bader_charge_e": -1.34}}, "mean_anion_shifts_from_fluorite_A": {"tetragonal_along_a": 0.322, "polar_along_c": -0.123, "antipolar_along_c": 0.123}}, "gap_eV": {"r²SCAN+rVV10": 2.94, "HSE06": 3.68}}}, "across the cation planes": {"motion": "The threefold oxygens go on through a plane of cations, by the Pbcm structure. That moves charge the opposite way to the other two routes.", "barrier_meV_per_formula_unit": {"r²SCAN+rVV10": 131.0, "r²SCAN": 143.6, "PBEsol": 132.0, "LDA": 127.4, "HSE06": 163.2}, "polarisation_uC_per_cm2": {"r²SCAN+rVV10": 72.4, "r²SCAN": 74.0, "PBEsol": 71.5, "LDA": 71.3}, "steepest_slope_as_a_field_there_and_back_MV_per_cm": {"r²SCAN+rVV10": [14.2, 14.4], "r²SCAN": [15.6], "PBEsol": [14.1, 14.3], "LDA": [14.1, 13.7]}, "reversed_state's_energy_meV_per_formula_unit": {"r²SCAN+rVV10": 4.5, "r²SCAN": 4.5, "PBEsol": 3.8, "LDA": 4.1}, "r²SCAN+rVV10": {"anions'_mean_travel_against_the_cations_A": 0.761, "effective_charge_of_an_anion_over_that_travel_e": -2.05, "images": {"charge_switched_uC_per_cm2": [0.0, 9.3, 21.7, 36.1, 53.2, 71.7, 93.2, 110.7, 126.5, 137.6, 144.7], "energy_meV_per_formula_unit": [0.0, 8.6, 40.4, 77.3, 114.2, 131.2, 113.3, 79.0, 38.5, 16.1, 4.5], "largest_force_left_eV_per_A": 0.06}}, "top": {"r²SCAN+rVV10": {"a_b_c_A": [5.287, 4.985, 5.022], "volume_per_cation_site_A3": 33.09, "by_element": {"Ge": {"coordination": 4.1, "bond_A": 1.957, "bader_charge_e": 1.92}, "Zr": {"coordination": 6.1, "bond_A": 2.126, "bader_charge_e": 2.67}, "O": {"coordination": 3.0, "bond_A": 2.101, "bader_charge_e": -1.33}}, "mean_anion_shifts_from_fluorite_A": {"tetragonal_along_a": 0.368, "polar_along_c": 0.614, "antipolar_along_c": 0.605}}, "gap_eV": {"r²SCAN+rVV10": 3.1, "HSE06": 3.88}}}}, "easiest_uniform_route": {"r²SCAN+rVV10": "by the tetragonal structure", "r²SCAN": "by the tetragonal structure", "PBEsol": "by the tetragonal structure", "HSE06": "by the tetragonal structure"}, "lowest_free_path_found": {"search": "PET-MAD relaxed 14 paths, towards 3 reversed states. The one that was kept, by its r²SCAN+rVV10 top, began as the route by the tetragonal structure, taken as a moving front. It has 2 high summits in PET-MAD, of which r²SCAN+rVV10 refined 1.", "barrier_meV_per_formula_unit": {"r²SCAN+rVV10": 21.4, "r²SCAN": 19.9, "PBEsol": 23.5, "LDA": 22.9, "HSE06": 19.6}, "note": "Its rows of oxygen are in step at its top, as at a saddle of uniform reversal, though a single atom can lead the motion there.", "r²SCAN+rVV10": {"barrier_eV_per_cell": 0.68, "rows_of_oxygen_at_the_top": {"under a fifth of the way": 0, "on their way": 1, "over four fifths of the way": 7}}, "top": {"r²SCAN+rVV10": {"a_b_c_A": [5.275, 5.077, 5.083], "volume_per_cation_site_A3": 34.03, "by_element": {"Ge": {"coordination": 3.9, "bond_A": 1.893, "bader_charge_e": 1.92}, "Zr": {"coordination": 6.3, "bond_A": 2.13, "bader_charge_e": 2.69}, "O": {"coordination": 3.1, "bond_A": 2.112, "bader_charge_e": -1.34}}, "mean_anion_shifts_from_fluorite_A": {"tetragonal_along_a": 0.346, "polar_along_c": -0.157, "antipolar_along_c": -0.144}}, "gap_eV": {"r²SCAN+rVV10": 3.31, "HSE06": 4.07}}}, "changes": {"from": "ZrO2 with Ge on 6.25% of the cation sites, stress-free", "the barrier to uniform reversal by the tetragonal structure, in meV per formula unit": {"r²SCAN+rVV10": 3.3, "r²SCAN": 4.0, "PBEsol": 4.6, "HSE06": 5.0, "methods_agree_on_the_sign": "yes among these, but there is no value in LDA", "note": "The other case's record lists a doubt on this."}, "the barrier to uniform reversal with the layers changing roles, in meV per formula unit": {"r²SCAN+rVV10": 18.2, "HSE06": 17.1, "methods_agree_on_the_sign": "yes among these, but there is no value in r²SCAN", "note": "The other case's record lists a doubt on this."}, "the barrier to uniform reversal across the cation planes, in meV per formula unit": {"r²SCAN+rVV10": -12.3, "r²SCAN": -17.2, "PBEsol": -11.2, "LDA": -7.5, "HSE06": -20.4, "methods_agree_on_the_sign": "yes"}, "the barrier on the lowest free path found, in meV per formula unit": {"methods_agree_on_the_sign": "yes", "note": "The other case's record lists a doubt on this. The two paths lead to different reversed states, by different routes, which the methods can rank differently. The two paths differ in kind, as only one has its rows in step at its top."}, "the polarisation that reverses by the tetragonal structure, in μC/cm²": {"r²SCAN+rVV10": -2.4, "r²SCAN": -2.0, "PBEsol": -1.7, "LDA": -2.3, "methods_agree_on_the_sign": "yes"}, "the polarisation that reverses across the cation planes, in μC/cm²": {"r²SCAN+rVV10": -4.6, "r²SCAN": -5.0, "PBEsol": -4.3, "LDA": -3.9, "methods_agree_on_the_sign": "yes"}}, "r²SCAN+rVV10_structure_at_the_top_by_the_tetragonal_structure": {"cell_A": [[10.536, 0.0, 0.0], [0.0, 10.158, 0.0], [0.0, 0.0, 10.163]], "fractional_positions": {"Ge": "0.9828 0.9983 0.0271; 0.2891 0.4651 0.2790", "Zr": "0.9907 0.0101 0.5281; 0.0149 0.2491 0.2715; 0.0027 0.2463 0.7842; 0.9892 0.5139 0.0336; 0.9907 0.5053 0.5227; 0.0077 0.7517 0.2727; 0.0101 0.7513 0.7757; 0.2618 0.0074 0.2742; 0.2552 0.9954 0.7703; 0.2370 0.2444 0.0204; 0.2382 0.2477 0.5317; 0.2505 0.5070 0.7793; 0.2398 0.7452 0.0300; 0.2377 0.7391 0.5138; 0.4888 0.0083 0.0215; 0.4854 0.0060 0.5277; 0.5192 0.2382 0.2802; 0.4930 0.2549 0.7785; 0.4997 0.5180 0.0193; 0.4901 0.5043 0.5270; 0.5106 0.7453 0.2717; 0.5063 0.7492 0.7683; 0.7652 0.0062 0.2755; 0.7568 0.0124 0.7761; 0.7328 0.2577 0.0197; 0.7387 0.2440 0.5309; 0.7566 0.5055 0.2780; 0.7637 0.5135 0.7757; 0.7395 0.7536 0.0269; 0.7416 0.7484 0.5261", "O": "0.1639 0.1430 0.1723; 0.1078 0.1243 0.4096; 0.1382 0.1183 0.6616; 0.0908 0.1100 0.9274; 0.0838 0.3614 0.1113; 0.1704 0.3737 0.3803; 0.0789 0.3548 0.6208; 0.1608 0.3471 0.8627; 0.1338 0.6329 0.1519; 0.0880 0.6401 0.4153; 0.1435 0.6166 0.6531; 0.1053 0.6109 0.9009; 0.0822 0.8827 0.1119; 0.1695 0.8599 0.3613; 0.0838 0.8599 0.6178; 0.1739 0.8427 0.8611; 0.4024 0.1523 0.1403; 0.3596 0.1312 0.4003; 0.3883 0.1359 0.6492; 0.3432 0.1286 0.8948; 0.4183 0.3756 0.3863; 0.3380 0.3873 0.6427; 0.3948 0.3790 0.9137; 0.4023 0.6536 0.1287; 0.3433 0.6120 0.3869; 0.3916 0.6383 0.6388; 0.3578 0.6336 0.8900; 0.3311 0.9062 0.1134; 0.4184 0.8860 0.3719; 0.3309 0.8931 0.6152; 0.4213 0.8972 0.8644; 0.6538 0.1244 0.1498; 0.6120 0.1052 0.4003; 0.6367 0.1139 0.6509; 0.5951 0.1297 0.8998; 0.5720 0.3686 0.1319; 0.6702 0.3533 0.3748; 0.5790 0.3542 0.6246; 0.6494 0.3776 0.8782; 0.6456 0.6191 0.1459; 0.5997 0.6106 0.3955; 0.6425 0.6141 0.6459; 0.6086 0.6271 0.8951; 0.5844 0.8656 0.1221; 0.6752 0.8501 0.3633; 0.5822 0.8551 0.6148; 0.6677 0.8667 0.8720; 0.9150 0.1227 0.1384; 0.8582 0.1460 0.3913; 0.8893 0.1388 0.6455; 0.8420 0.1552 0.8886; 0.8309 0.3924 0.1235; 0.9224 0.4029 0.3632; 0.8281 0.3966 0.6211; 0.9127 0.4038 0.8724; 0.8868 0.6401 0.1500; 0.8485 0.6377 0.3975; 0.8941 0.6373 0.6485; 0.8579 0.6504 0.8963; 0.8381 0.8965 0.1190; 0.9189 0.9012 0.3744; 0.8344 0.8931 0.6301; 0.9266 0.9133 0.8791"}}, "notes_on_the_results": {"doubts": ["In LDA the band by the tetragonal structure settled on another way than in r²SCAN+rVV10, so its top (32.8 meV per formula unit) isn't counted as this route's barrier."]}, "run_times": ["tighter r²SCAN+rVV10 relaxations of the phases in our DFT code, 4 runs (95 atoms): 69 to 219 s each on 8 vCPUs (AMD EPYC, Intel Xeon).", "one route's r²SCAN+rVV10 relaxations and elastic bands in our DFT code, with starts and steps from PET-MAD, 3 runs (95 atoms): 718 to 1,669 s each on 8 vCPUs (AMD EPYC).", "a search for paths with PET-MAD, and its r²SCAN+rVV10 saddles in our DFT code, 2 runs (95 atoms): 730 to 1,275 s each on 16 vCPUs (AMD EPYC).", "r²SCAN+rVV10 single points in our DFT code, with a search for lower electronic states and Bader charges (95 atoms): 871 s on 8 vCPUs (AMD EPYC).", "the phases, bands and saddle relaxed again in r²SCAN, in our DFT code, with steps from PET-MAD (95 atoms): 1,190 s on 8 vCPUs (AMD EPYC).", "tighter r²SCAN relaxations of the phases in our DFT code (95 atoms): 175 s on 8 vCPUs (AMD EPYC).", "r²SCAN single points in our DFT code, with a search for lower electronic states (95 atoms): 435 s on 8 vCPUs (AMD EPYC).", "the phases, bands and saddle relaxed again in PBEsol, in our DFT code, with steps from PET-MAD (95 atoms): 1,840 s on 8 vCPUs (AMD EPYC).", "tighter PBEsol relaxations of the phases in our DFT code (95 atoms): 126 s on 8 vCPUs (AMD EPYC).", "PBEsol single points in our DFT code, with a search for lower electronic states (95 atoms): 116 s on 8 vCPUs (AMD EPYC).", "the phases, bands and saddle relaxed again in LDA, in our DFT code, with steps from PET-MAD (95 atoms): 1,271 s on 8 vCPUs (AMD EPYC).", "tighter LDA relaxations of the phases in our DFT code (95 atoms): 101 s on 8 vCPUs (AMD EPYC).", "LDA single points in our DFT code, with a search for lower electronic states (95 atoms): 108 s on 8 vCPUs (AMD EPYC).", "HSE06 single points in our DFT code, with a search for lower electronic states, 2 runs (95 atoms): 11 to 57 s each on one H100.", "r²SCAN+rVV10 single points in our DFT code, with a search for lower electronic states and Berry phases (95 atoms): 799 s on 16 vCPUs (AMD EPYC).", "r²SCAN single points in our DFT code, with a search for lower electronic states and Berry phases (95 atoms): 1,186 s on 8 vCPUs (AMD EPYC).", "PBEsol single points in our DFT code, with a search for lower electronic states and Berry phases (95 atoms): 317 s on 8 vCPUs (AMD EPYC).", "LDA single points in our DFT code, with a search for lower electronic states and Berry phases (95 atoms): 286 s on 8 vCPUs (AMD EPYC)."]}